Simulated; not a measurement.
{"formula": "Li6CoCl8", "space_group": "Fm-3m", "property": "electric field gradients and quadrupole couplings", "method": {"name": "r²SCAN+U (U = 2.3 eV on Co)", "program": "dft", "known_error": "In our tests on 74 crystals, none a known magnet or with a U, 83 quadrupole couplings lay typically 10% from the measured ones, but small ones can be far off, and in four salts with nearly degenerate d orbitals Fe's Mössbauer splittings were mostly 1.6 to 3 times too large."}, "notes": ["The gradients are for atoms at rest. Vzz is the tensor's principal value of largest size. A coupling is the size of eQVzz/h, for the isotope's tabulated quadrupole moment Q (Stone, IAEA, INDC(NDS)-0833, 2021). A site's number counts its element's sites in the structure's order.", "The gradients are those of the magnetic state, whose order, uneven filling of the orbitals or slight distortion can give a site a gradient or an asymmetry that the structure's symmetry forbids. Where it makes a site's atoms differ, the largest is given. An NQR line leaves out the hyperfine field of that order, which would split it.", "The remaining notes are on the crystal's structure and ground state.", "In our tests on five chlorides and bromides, the gap in r²SCAN with a U was up to 1.5 eV too narrow.", "r²SCAN+U can choose the wrong magnetic order, or give one to a crystal that really has none."], "caution": "The crystal's structure or ground state is in some doubt; see the notes after the results.", "structure": {"cell": {"a": 10.231}, "sites": [["Li", "24d", 0, 0.25, 0.25], ["Co", "4a", 0, 0, 0], ["Cl", "8c", 0.25, 0.25, 0.25], ["Cl", "24e", 0.2402, 0, 0]], "relaxed_in": "r²SCAN+U (U = 2.3 eV on Co)", "starting_structure": "a measured one from the Crystallography Open Database"}, "values": {"sites": {"Li": {"Vzz_1e21_V_per_m2": 0.0}, "Co": {"Vzz_1e21_V_per_m2": 8.73, "asymmetry": 0.0, "isotope": "59Co", "quadrupole_coupling_size_MHz": 88.7, "highest_NQR_line_MHz": 19.0}, "Cl1": {"Vzz_1e21_V_per_m2": -0.034, "asymmetry": 0.0, "Vzz_axis": "along ⟨111⟩", "isotope": "35Cl", "quadrupole_coupling_size_MHz": 0.068, "highest_NQR_line_MHz": 0.034}, "Cl2": {"Vzz_1e21_V_per_m2": 3.15, "asymmetry": 0.17, "Vzz_axis": "along ⟨100⟩ (towards a neighbouring Co)", "isotope": "35Cl", "quadrupole_coupling_size_MHz": 6.23, "highest_NQR_line_MHz": 3.13}}}, "ground_state": {"method": "r²SCAN+U", "program": "dft", "energy_above_hull_meV_per_atom": 0, "magnetic_order": "antiferromagnetic"}, "notes_on_the_results": {"notes": ["By Löwdin's projections, Cl1's p orbital along the axis of Vzz holds 1.92 electrons, and the two across it 1.92 each on average; Cl2's p orbital along the axis of Vzz holds 1.86 electrons, and the two across it 1.92 each on average. These counts move charge from anions to cations, so they compare only between sites with like neighbours, and to about 0.03 electron. In our tests an imbalance of under 0.2 electron followed the gradient poorly.", "The structure's symmetry would allow no gradient at Cl1, but the ordered orbitals break that symmetry.", "At Li, Vzz is under 0.005 in size, and is counted as zero.", "The remaining notes are on the crystal's structure and ground state.", "The spins lie 7.2 Å or more apart and hardly couple, so they would be paramagnetic at all but the lowest temperatures.", "The electrons with a U may settle in several states, and this is the lowest that a search found in this cell."]}, "run_times": {"this_property": ["r²SCAN+U single point with electric field gradients (30 atoms, 108 k-points, spin-polarised): 44 s on 16 vCPUs (AMD EPYC).", "r²SCAN+U single point (30 atoms, 108 k-points, spin-polarised): 59 s on 16 vCPUs (AMD EPYC).", "Together these used 27 vCPU-minutes."]}}